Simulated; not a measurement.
{"formula": "Rb2Fe2O(AsO4)2", "space_group": "Pnma", "property": "effective masses", "method": {"name": "r²SCAN+U without spin–orbit coupling or phonons, as the bare bands' conductivity masses, averaged over each edge's carriers at 300 K", "program": "The DFT code and BoltzTraP2 26.3.1", "known_error": "We have no test on magnets, whose masses depend strongly on the functional and the U."}, "notes": ["A carrier's mass is the harmonic mean over directions.", "The distance to the next band is the least at one k-point, among the states within 0.1 eV of the edge.", "The moments are held in their order, which a real crystal may have lost at 300 K. Another order, even of nearly the same energy, can halve or double a heavy mass.", "Values are capped at 50 mₑ. A heavier mass is only rough, and the interpolation's noise can make it far too light.", "These masses can depend strongly on the U, and with the same U two codes differed by a quarter in one of our tests. Real carriers in such a crystal may hop as small polarons, which are left out.", "Coordinates of k are in the reciprocal axes of the conventional cell.", "The remaining notes are on the crystal's structure and ground state.", "A non-collinear magnetic order, of which none was calculated, may be lower.", "In our tests on oxides, the gap in r²SCAN with a U missed measured ones by 0.5 eV on average, and was about as often too wide as too narrow.", "r²SCAN+U can choose the wrong magnetic order, or give one to a crystal that really has none."], "values": {"electron_mass_mₑ": 2.9, "electron_masses_by_direction_mₑ": {"along b": 0.96, "along a": "over 50", "along c": "over 50"}, "electron_density_of_states_mass_mₑ": 4.7, "effective_density_of_conduction_states_at_300_K_per_cm3": 2.6e+20, "conduction_bottom_at": "Γ", "distance_to_the_next_conduction_band_of_its_spin_eV": 0.04, "hole_mass_mₑ": 2.8, "hole_masses_by_direction_mₑ": {"along b": 0.98, "along a": 17, "along c": "over 50"}, "hole_density_of_states_mass_mₑ": 3.3, "effective_density_of_valence_states_at_300_K_per_cm3": 1.5e+20, "valence_top_at": "zone-boundary point k = (0.5, 0, 0)", "distance_to_the_next_valence_band_of_its_spin_eV": 0.38}, "structure": {"cell": {"a": 8.579, "b": 5.809, "c": 18.63}, "sites": [["Rb", "4c", -0.036, 0.25, 0.2309], ["Rb", "4c", 0.3936, 0.25, 0.8642], ["Fe", "4a", 0, 0, 0], ["Fe", "4c", 0.2844, 0.25, 0.0658], ["As", "4c", 0.176, 0.25, 0.444], ["As", "4c", 0.3204, 0.25, 0.6429], ["O", "4c", 0.0605, 0.25, 0.0626], ["O", "4c", 0.1832, 0.25, 0.355], ["O", "4c", 0.415, 0.25, 0.7199], ["O", "4c", 0.4596, 0.25, 0.5755], ["O", "4c", 0.4916, 0.25, 0.0253], ["O", "8d", 0.2036, 0.0125, 0.6342], ["O", "8d", 0.2327, 0.5104, 0.978]], "relaxed_in": "r²SCAN+U (U = 2.5 eV on Fe)", "starting_structure": "a calculated one from the Materials Project"}, "ground_state": {"method": "r²SCAN+U", "program": "dft", "energy_above_hull_meV_per_atom": 0, "magnetic_order": "antiferromagnetic"}, "notes_on_the_results": {"notes": ["The conduction band comes within 0.02 eV of its bottom at the zone-boundary point k = (0.5, 0, 0) too.", "Electrons, whose edge lies at Γ: 0.96 mₑ along b, 310 along a and over 20000 along c, with a harmonic mean of 2.87. Their band comes within 0.02 eV of that edge at the zone-boundary point k = (0.5, 0, 0), where the gap counts as direct. Their density-of-states mass, with all bands and valleys, is 4.74 mₑ. At the edge's own wavevector, the next band of its spin lies 0.07 eV higher. Among the states within 0.1 eV of the edge, that vertical distance falls to about 0.04 eV.", "Holes, whose edge lies at the zone-boundary point k = (0.5, 0, 0): 0.98 mₑ along b, 17.4 along a and over 100000 along c, with a harmonic mean of 2.79. Their density-of-states mass, with all bands and valleys, is 3.34 mₑ. At the edge's own wavevector, the next band of its spin lies 0.56 eV lower. Among the states within 0.1 eV of the edge, that vertical distance falls to about 0.38 eV."]}, "run_times": {"this_property": ["r²SCAN+U single point with band energies, 8 runs (60 atoms, 48 k-points, spin-polarised): from 60 s (bands at 2 k-points) to 5.4 min (bands at 160 k-points) on 16 vCPUs, summing to 26 min.", "BoltzTraP2, band interpolation and Boltzmann transport (60 atoms, 24 bands, 176 irreducible k-points): 5 s on 4 vCPUs (Intel Xeon).", "Together these used 6.8 vCPU-hours."]}}